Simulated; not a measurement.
{"formula": "Co4Rh", "space_group": "I4/m", "property": "plasma frequency and Fermi velocity", "method": {"name": "r²SCAN", "program": "The DFT code and BoltzTraP2 26.3.1", "known_error": "In our tests on 28 metals, its plasma frequencies missed the measured ones by 13% in the median and were mostly too high, most of all in the magnets Fe and FeSn, at 1.7 and 2.6 times the measured."}, "notes": ["BoltzTraP2 interpolated the bands from 1272 irreducible k-points. The sums over the Fermi surface are at 300 K, without spin–orbit coupling. The plasma frequency is Drude's, unscreened. All electrons are taken to have one mean free path λ, which isn't calculated. Correlations that make electrons heavier are left out.", "These are the figures of the magnetic order that is given, and can change much with that order.", "The remaining notes are on the crystal's structure and ground state.", "r²SCAN puts the magnetic metals Cr, Fe and Co too low in energy beside many of their compounds, so one that has been made can seem unstable, most of all where that element is among its competing phases.", "r²SCAN can give a metal moments that are too large, or that the real one lacks, and can choose the wrong order."], "caution": "The crystal's structure or ground state is in some doubt; see the notes after the results.", "values": {"plasma_frequency_eV": 6.43, "rms_fermi_velocity_1e5_m_per_s": 5.03, "resistivity_times_mean_free_path_1e-16_ohm_m2": 7.21, "lowest_plasma_frequency_eV": 6.38, "highest_plasma_frequency_eV": 6.51, "resistivity_times_mean_free_path_along_best_axis_1e-16_ohm_m2": 6.68, "resistivity_times_mean_free_path_along_worst_axis_1e-16_ohm_m2": 7.5, "spin_polarisation_of_current_percent": 33}, "structure": {"cell": {"a": 5.705, "c": 3.578}, "sites": [["Co", "8h", 0.1953, 0.4019, 0], ["Rh", "2a", 0, 0, 0]], "relaxed_in": "r²SCAN", "starting_structure": "a calculated one from the Alexandria database"}, "ground_state": {"method": "r²SCAN", "program": "dft", "energy_above_hull_meV_per_atom": 25, "magnetic_order": "ferromagnetic"}, "notes_on_the_results": {"notes": ["The plasma frequency is 6.38 eV in the ab plane and 6.51 along c, with a root mean square of 6.43.", "The resistivity times λ is 7.50 × 10⁻¹⁶ Ω m² in the ab plane and 6.68 along c, with a harmonic mean of 7.21.", "The mean plasma frequency is 5.23 eV for the majority spin and 3.73 eV for the minority spin, which add in squares. In these sums the two spins have 0.14 and 0.59 states per eV and atom, with root-mean-square velocities of 9.45 and 3.24 × 10⁵ m/s. With one relaxation time, the current's spin polarisation is 33%, in favour of the majority spin.", "The remaining notes are on the crystal's structure and ground state.", "The ground state leaves out spin–orbit coupling, which is strong on Rh, and can change or remove the moments, and with them the order and any gap."]}, "run_times": {"this_property": ["r²SCAN single point with band energies, 6 runs (5 atoms, 1,440 k-points, spin-polarised): from 15 s (bands at 168 k-points) to 25 s (bands at 636 k-points) on 16 vCPUs (AMD EPYC), summing to 2.1 min.", "BoltzTraP2, band interpolation and Boltzmann transport, 3 runs (5 atoms): from 36 s (12 bands, 168 irreducible k-points) to 50 s (13 bands, 1,272 irreducible k-points) on 4 vCPUs, summing to 2.2 min.", "Together these used 42 vCPU-minutes."]}}